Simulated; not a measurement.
{"formula": "Ba5In4", "space_group": "C2/m", "property": "Bader charges", "method": {"name": "r²SCAN, with Bader's analysis of the density", "program": "our DFT code", "known_error": "In our tests on over 100 crystals, our DFT code's and VASP's mean charges of an element differed by 0.01 e in the median, and by about 0.3 e at most, in perchlorates, where our DFT code's match a calculation with all the electrons."}, "notes": ["Sites are numbered by element in the order of the structure's list, and are given only where an element's atoms differ by 0.05 e or more.", "A Bader charge is not an oxidation state: in a salt it's usually smaller, and in an alloy it also counts how the atoms share the space.", "Our own script averages the atoms' charges, and gives any maximum of the density on a bond between two like atoms of a non-metal or metalloid to those atoms.", "Electrons between the atoms, as in an electride, count as an atom's unless the density has a maximum there."], "structure": {"cell": {"a": 11.292, "b": 5.821, "c": 12.063, "beta": 109.46}, "sites": [["Ba", "2a", 0, 0, 0], ["Ba", "4i", 0.1046, 0, 0.398], ["Ba", "4i", 0.2666, 0, 0.8165], ["In", "4i", 0.4001, 0, 0.142], ["In", "4i", 0.4074, 0, 0.3823]], "relaxed_in": "r²SCAN", "starting_structure": "a calculated one from the Alexandria database"}, "values": {"mean_charges_e": {"Ba": 1.04, "In": -1.29}, "charges_of_unlike_sites_e": {"In1": -1.4, "In2": -1.19}, "mean_basin_volumes_Å3": {"Ba": 35.5, "In": 49.1}}, "ground_state": {"method": "r²SCAN", "program": "our DFT code", "energy_above_hull_meV_per_atom": 32, "magnetic_order": "none"}, "run_times": {"this_property": ["Our DFT code, r²SCAN single point with Bader charges (9 atoms, 288 k-points): 18 s on 16 vCPUs (AMD EPYC)."]}}